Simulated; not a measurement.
{"film": "amorphous In–Ga–Zn oxide (In:Ga:Zn = 1:3:6)", "defect": "an oxygen vacancy", "method": "Plane-wave PAW DFT in VASP 6.6.1, with the potentials In_d, Ga_d_GW, Zn, O and H, at 450 eV, in a periodic amorphous cell of about 72 metal atoms, made self-consistent at the one k-point (¼, ¼, ¼). Each run begins with a rough one in PBEsol, which in a charged cell gives a BRMIX warning, as it starts from neutral atoms. Every run is a single point at a structure that r²SCAN relaxed in our DFT code, in a cell that a learned potential had quenched. A defect's structure is a minimum from a search about one site. It needn't be the lowest there, nor its charge the stable one. The cell has one defect for about 100 O, and a uniform background cancels any charge. Its O are matched to the perfect film's by the least movement, which also names any vacant site, and a distance from the defect is from the nearest of that site and its H. r²SCAN and LAK are meta-GGAs, and HSE06 is a screened hybrid. A quadrupole coupling, as NMR sees it, is C_Q = eQV_zz/h, where V_zz is the largest principal value in size of the electric field gradient at the nucleus, with the atoms at rest and no spin. η is that tensor's asymmetry, from 0 to 1, and near 1 the sign of C_Q means little. Q is 2.85783 for ²H, −25.58 for ¹⁷O, 772 for ¹¹⁵In, 107 for ⁷¹Ga and 122 for ⁶⁷Zn, in mb (Pyykkö, Mol. Phys. 116, 1328, 2018), the last good to 8%. The cores are frozen, so their polarisation is left out. The atoms described are any H, any hydroxyl's O, the nearest metal to any H on metal and, where electrons are trapped, the nearby metal or pair of metals whose spheres gain most s electrons in r²SCAN. Beside an H, those must also match the metals that hold the electrons in our DFT code. If that leaves no O or no metal, the most changed one is added, which is that within 4 Å whose 1s level the defect moves most, up or down. In, Ga and Zn count as bonded to O within 2.65, 2.35 and 2.5 Å, and to H within 2.45, 2.2 and 2.25, and H to O within 1.3.", "film's_making": "The film is modelled by 8 cubic, periodic and stoichiometric cells of 154 atoms, with no surface and no hydrogen of their own. A learned potential cooled each from a melt, at 10 K/ps from 1,900 to 700 K, at no pressure. r²SCAN relaxed the cells to zero pressure, though a cube keeps a shear stress of about 1 GPa, and aged them: it put a vacancy (neutral, and +2) or a proton at each O, or a hydride beside each metal atom, relaxed, undid that and relaxed again, and kept any form that was over 0.04 eV lower with no O–O or metal–metal bond. A wider search can still find lower ones. A sputtered or ALD film isn't made so, and its structure may differ.", "known_errors": "Against PySCF's r²SCAN with all electrons in 11 small molecules, the gradients at In, Ga and Zn were on average 10 to 12% too small with the usual potentials, and 2 to 4% with semicore ones, which free the next s and p shells. With either they were about 4% too small at O, and 3% too large at H. In four cells of amorphous InGaZnO₄, semicore potentials raised In's by 10%, Ga's by 9% and Zn's by 4%. No value here is corrected for that. In five defects' cells with the usual potentials, a cutoff of 600 eV or four k-points moved an element's in r²SCAN by under 1% on average. No larger cell was tried, and no second code has repeated a film.", "lab_check": "Against seven measured couplings of Zn, Ga and O in crystalline oxides and hydroxides, r²SCAN's median miss was 20%, which misses our bar of 15%, LAK's 20% and HSE06's 18%. r²SCAN's were 20 to 26% too small at three Ga, 43% at the one Zn, and up to 17% too large at three O. With semicore potentials, which we tried afterwards, its median miss was 18%. We found none at In or H, or in a film.", "series": "Quadrupole couplings: oxygen vacancies in amorphous In–Ga–Zn oxide (In:Ga:Zn = 1:3:6)", "cell": {"name": "cell 8, site 103", "atoms_with_no_defect": "In7 Ga21 Zn42 O84", "side_Å": 12.48, "film's_density_g/cm³": 5.44}, "charge": "0", "metals_about_the_vacant_site_in_the_perfect_film": "Ga2Zn", "atoms_within_4_Å_of_the_defect_or_described_below,_by_their_numbers_in_this_cell,_xyz_in_Å": "the vacant site: 0.00 0.00 0.00; Ga 19: -0.55 -0.15 -1.36; Ga 16: -0.52 -1.32 0.77; Zn 40: 1.42 1.36 1.37; O 151: -0.31 1.76 1.87; O 77: 0.82 0.63 -2.41; O 115: 1.02 -2.10 1.41; O 133: -2.16 0.94 -1.72; O 102: -1.34 -1.01 2.40; O 82: -1.20 -1.53 -2.42; O 120: -1.54 -2.73 0.14; O 86: 2.00 2.46 -0.17; Ga 26: 2.18 1.71 -1.88; Zn 53: -2.16 2.35 1.33; O 129: 2.58 0.35 2.39; Ga 10: 2.69 -1.40 1.86; Zn 55: -1.58 2.81 -1.80; O 113: -1.39 3.54 -0.05", "nuclei": [{"nucleus": "¹⁷O of atom 151", "is": "the most changed O within 4 Å", "neighbours_(and_how_many_O_each_metal_has)": "Ga at 1.83 Å (4 O), Zn at 1.85 Å (3 O), Zn at 2.01 Å (4 O)", "from_the_defect_Å": 2.59, "in_the_perfect_film": "Ga at 1.80 Å (4 O), Zn at 1.89 Å (4 O), Zn at 1.95 Å (4 O)", "moved_from_there_Å": 0.39, "in_the_perfect_film_in_r²SCAN": {"C_Q_MHz": -3.12, "η": 0.99}, "C_Q_MHz": {"r²SCAN": 4.52, "LAK": 4.26, "HSE06": 4.7}, "η": {"r²SCAN": 0.49, "LAK": 0.49, "HSE06": 0.5}}, {"nucleus": "⁷¹Ga of atom 19", "is": "a metal with a share of the trapped electrons", "neighbours": "O at 1.86, 1.90 and 1.98 Å; nearest metal Ga at 2.43 Å", "from_the_defect_Å": 1.47, "in_the_perfect_film": "O at 1.82, 1.84, 1.84 and 1.89 Å; nearest metal Zn at 2.81 Å", "moved_from_there_Å": 0.42, "s_electrons_gained_in_r²SCAN": 0.11, "in_the_perfect_film_in_r²SCAN": {"C_Q_MHz": -9.4, "η": 0.53}, "C_Q_MHz": {"r²SCAN": -21.3, "LAK": -22.5, "HSE06": -22.5}, "η": {"r²SCAN": 0.76, "LAK": 0.72, "HSE06": 0.74}}, {"nucleus": "⁷¹Ga of atom 16", "is": "a metal with a share of the trapped electrons", "neighbours": "O at 1.84, 1.85 and 1.86 Å; nearest metal Ga at 2.43 Å", "from_the_defect_Å": 1.61, "in_the_perfect_film": "O at 1.81, 1.82, 1.83 and 1.83 Å; nearest metal Ga at 3.08 Å", "moved_from_there_Å": 0.25, "s_electrons_gained_in_r²SCAN": 0.07, "in_the_perfect_film_in_r²SCAN": {"C_Q_MHz": -5.0, "η": 0.53}, "C_Q_MHz": {"r²SCAN": -15.4, "LAK": -16.3, "HSE06": -16.2}, "η": {"r²SCAN": 0.4, "LAK": 0.36, "HSE06": 0.38}}], "other_atoms_within_4_Å": {"columns": "the atom (and its neighbours), its distance from the defect in Å, C_Q in MHz in the perfect film in r²SCAN, the same here in r²SCAN, LAK and HSE06, and η here in r²SCAN", "rows": ["Zn 40 (3 O, was 4 O) 2.40 -18.4 54.6 55.3 54.9 0.44", "O 77 (Ga2Zn) 2.63 5.78 5.37 4.98 5.58 0.48", "O 115 (Ga2Zn) 2.73 4.26 4.73 4.36 4.91 0.02", "O 133 (GaZn3) 2.92 3.54 2.79 2.56 2.95 0.83", "O 102 (InGaZn) 2.93 4.36 4.76 4.44 4.97 0.31", "O 82 (InGa2Zn) 3.11 -4.02 -2.76 -2.57 -2.97 0.70", "O 120 (Ga2Zn) 3.14 4.93 4.55 4.17 4.76 0.39", "O 86 (Ga2Zn2) 3.18 2.50 2.36 2.20 2.49 0.26", "Ga 26 (4 O) 3.35 10.6 11.2 11.2 11.6 0.58", "Zn 53 (4 O) 3.46 34.3 26.3 26.9 26.8 0.88", "O 129 (GaZn2) 3.54 4.23 4.48 4.13 4.69 0.15", "Ga 10 (4 O) 3.55 18.0 17.7 17.6 18.2 0.60", "Zn 55 (3 O, was 4 O) 3.70 -35.3 54.1 55.0 54.5 0.37", "O 113 (Zn4) 3.80 1.32 1.70 1.65 1.72 0.45"]}, "run_times": ["r²SCAN ground state, with core levels and field gradients, in VASP, 2 runs (153 to 154 atoms): 494 to 718 s each on 16 vCPUs (AMD EPYC).", "LAK ground state, with core levels and field gradients, in VASP (153 atoms): 682 s on 16 vCPUs (AMD EPYC).", "HSE06 ground state, with core levels and field gradients, in VASP (153 atoms): 2,186 s on 16 vCPUs (AMD EPYC)."]}